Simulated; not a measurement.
{"formula": "Sr3EuRhO6", "space_group": "R-3c", "property": "infrared spectrum", "method": {"name": "r²SCAN, from the harmonic vibrations at Γ and the Born charges, with those charges from Berry phases, and with the electronic permittivity in HSE06", "program": "dft", "known_error": "In our tests of r²SCAN on 200 measured infrared and Raman lines of 41 crystals, half of the frequencies were within 1.6% and nine in ten within 7%, soft ones worst, but no intensity was compared with a measurement; none of those tests was on a magnet."}, "notes": ["In our tests HSE06's electronic permittivity was 5% below the measured one in MnO, but 20 and 51% above it in two compounds of Eu.", "By symmetry, the optical modes are 4A1g + 10Eg, seen in Raman spectra alone; 6A2u + 11Eu, seen in infrared spectra alone; and 5A1u + 6A2g, seen in neither.", "Only a few kinds of bond are examined in naming a mode's motion, so it may also stretch others.", "The lines are at their harmonic, transverse frequencies. Stability away from Γ wasn't calculated. Intensities are areas, averaged over directions and for a mole of the formula as it's written. A relative one has the largest as 100, and is null where symmetry forbids the line. Brackets give the direction of the field that is absorbed. Only the main shares of the kinetic energy are given.", "The remaining notes are on the crystal's structure and ground state.", "r²SCAN puts Eu's filled 4f levels too high, which narrows the gap of a compound of divalent Eu or closes it, and its volume can be 5% too small. It also binds trivalent Eu too weakly, by about 0.6 eV for each Eu atom beyond its usual error, in our test against measurement.", "Beside the open 4f shell of trivalent Ce, Eu or Yb, the gap in r²SCAN usually opens at the 4f levels, and was 4 to 8 times too narrow in our tests on five oxides.", "r²SCAN can choose the wrong magnetic order, or give one to a crystal that really has none."], "caution": "Some of these results are doubtful; see the notes after them.", "values": {"infrared_active_lines": 17, "strongest_line_cm-1": 461, "its_intensity_km_per_mol": 1441, "total_intensity_km_per_mol": 6442, "highest_polar_longitudinal_frequency_cm-1": 593, "lines": [{"frequency_cm-1": 89, "symmetry": "Eg", "relative_intensity": null, "raman_active": true, "kinetic_energy": "Eu 69%, Sr 21%"}, {"frequency_cm-1": 113, "symmetry": "A2g", "relative_intensity": null, "raman_active": false, "kinetic_energy": "Sr 81%, Eu 18%"}, {"frequency_cm-1": 116, "symmetry": "A1g", "relative_intensity": null, "raman_active": true, "kinetic_energy": "Sr 100%"}, {"frequency_cm-1": 117, "symmetry": "A2u (∥ c)", "relative_intensity": 0, "raman_active": false, "kinetic_energy": "Sr 80%, Eu 19%"}, {"frequency_cm-1": 118, "symmetry": "Eg", "relative_intensity": null, "raman_active": true, "kinetic_energy": "Sr 96%"}, {"frequency_cm-1": 122, "symmetry": "Eu (⊥ c)", "relative_intensity": 1, "raman_active": false, "kinetic_energy": "Sr 97%"}, {"frequency_cm-1": 131, "symmetry": "A2u (∥ c)", "relative_intensity": 4, "raman_active": false, "kinetic_energy": "Sr 69%, Eu 16%"}, {"frequency_cm-1": 137, "symmetry": "Eu (⊥ c)", "relative_intensity": 6, "raman_active": false, "kinetic_energy": "Rh 33%, Sr 26%, Eu 24%"}, {"frequency_cm-1": 144, "symmetry": "A2g", "relative_intensity": null, "raman_active": false, "kinetic_energy": "Sr 67%, Eu 28%"}, {"frequency_cm-1": 153, "symmetry": "Eg", "relative_intensity": null, "raman_active": true, "kinetic_energy": "Sr 95%"}, {"frequency_cm-1": 155, "symmetry": "Eu (⊥ c)", "relative_intensity": 1, "raman_active": false, "kinetic_energy": "Rh 46%, Eu 24%, O 24%", "motion": "shifts RhO₆ groups"}, {"frequency_cm-1": 163, "symmetry": "A1u", "relative_intensity": null, "raman_active": false, "kinetic_energy": "Sr 97%"}, {"frequency_cm-1": 164, "symmetry": "Eu (⊥ c)", "relative_intensity": 53, "raman_active": false, "kinetic_energy": "Sr 57%, Rh 17%"}, {"frequency_cm-1": 184, "symmetry": "Eu (⊥ c)", "relative_intensity": 23, "raman_active": false, "kinetic_energy": "Sr 70%"}, {"frequency_cm-1": 187, "symmetry": "A2g", "relative_intensity": null, "raman_active": false, "kinetic_energy": "O 63%, Eu 23%", "motion": "turns RhO₆ groups"}, {"frequency_cm-1": 194, "symmetry": "Eg", "relative_intensity": null, "raman_active": true, "kinetic_energy": "Sr 85%"}, {"frequency_cm-1": 203, "symmetry": "A2g", "relative_intensity": null, "raman_active": false, "kinetic_energy": "O 40%, Sr 37%, Eu 24%"}, {"frequency_cm-1": 213, "symmetry": "A1u", "relative_intensity": null, "raman_active": false, "kinetic_energy": "Rh 72%, O 25%", "motion": "shifts RhO₆ groups"}, {"frequency_cm-1": 218, "symmetry": "A1g", "relative_intensity": null, "raman_active": true, "kinetic_energy": "O 100%", "motion": "turns RhO₆ groups"}, {"frequency_cm-1": 220, "symmetry": "A2u (∥ c)", "relative_intensity": 90, "raman_active": false, "kinetic_energy": "Eu 37%, Rh 33%, O 24%"}, {"frequency_cm-1": 253, "symmetry": "A2u (∥ c)", "relative_intensity": 1, "raman_active": false, "kinetic_energy": "O 96%", "motion": "bends RhO₆ groups"}, {"frequency_cm-1": 255, "symmetry": "Eg", "relative_intensity": null, "raman_active": true, "kinetic_energy": "O 96%"}, {"frequency_cm-1": 292, "symmetry": "Eg", "relative_intensity": null, "raman_active": true, "kinetic_energy": "O 93%", "motion": "turns RhO₆ groups"}, {"frequency_cm-1": 296, "symmetry": "A1u", "relative_intensity": null, "raman_active": false, "kinetic_energy": "O 96%", "motion": "bends RhO₆ groups"}, {"frequency_cm-1": 303, "symmetry": "Eu (⊥ c)", "relative_intensity": 7, "raman_active": false, "kinetic_energy": "O 84%, Rh 15%", "motion": "bends RhO₆ groups"}, {"frequency_cm-1": 329, "symmetry": "Eu (⊥ c)", "relative_intensity": 7, "raman_active": false, "kinetic_energy": "O 86%", "motion": "bends RhO₆ groups"}, {"frequency_cm-1": 359, "symmetry": "Eg", "relative_intensity": null, "raman_active": true, "kinetic_energy": "O 95%", "motion": "bends RhO₆ groups"}, {"frequency_cm-1": 367, "symmetry": "Eu (⊥ c)", "relative_intensity": 0, "raman_active": false, "kinetic_energy": "O 92%", "motion": "bends RhO₆ groups"}, {"frequency_cm-1": 376, "symmetry": "Eg", "relative_intensity": null, "raman_active": true, "kinetic_energy": "O 100%", "motion": "bends RhO₆ groups"}, {"frequency_cm-1": 377, "symmetry": "A2g", "relative_intensity": null, "raman_active": false, "kinetic_energy": "O 92%", "motion": "bends RhO₆ groups"}, {"frequency_cm-1": 385, "symmetry": "A2u (∥ c)", "relative_intensity": 75, "raman_active": false, "kinetic_energy": "O 74%, Rh 24%", "motion": "bends RhO₆ groups"}, {"frequency_cm-1": 399, "symmetry": "Eu (⊥ c)", "relative_intensity": 6, "raman_active": false, "kinetic_energy": "O 98%", "motion": "bends RhO₆ groups"}, {"frequency_cm-1": 432, "symmetry": "A2u (∥ c)", "relative_intensity": 14, "raman_active": false, "kinetic_energy": "O 85%", "motion": "stretches Rh–O antisymmetrically"}, {"frequency_cm-1": 440, "symmetry": "A1u", "relative_intensity": null, "raman_active": false, "kinetic_energy": "O 78%, Rh 21%", "motion": "stretches Rh–O antisymmetrically"}, {"frequency_cm-1": 445, "symmetry": "A1g", "relative_intensity": null, "raman_active": true, "kinetic_energy": "O 100%", "motion": "bends RhO₆ groups"}, {"frequency_cm-1": 461, "symmetry": "Eu (⊥ c)", "relative_intensity": 100, "raman_active": false, "kinetic_energy": "O 76%, Rh 23%", "motion": "stretches Rh–O antisymmetrically"}, {"frequency_cm-1": 491, "symmetry": "Eg", "relative_intensity": null, "raman_active": true, "kinetic_energy": "O 100%", "motion": "stretches Rh–O antisymmetrically"}, {"frequency_cm-1": 503, "symmetry": "A1u", "relative_intensity": null, "raman_active": false, "kinetic_energy": "O 99%", "motion": "bends RhO₆ groups"}, {"frequency_cm-1": 505, "symmetry": "A2g", "relative_intensity": null, "raman_active": false, "kinetic_energy": "O 100%", "motion": "stretches Rh–O symmetrically"}, {"frequency_cm-1": 513, "symmetry": "Eu (⊥ c)", "relative_intensity": 57, "raman_active": false, "kinetic_energy": "O 84%", "motion": "stretches Rh–O antisymmetrically"}, {"frequency_cm-1": 519, "symmetry": "Eg", "relative_intensity": null, "raman_active": true, "kinetic_energy": "O 99%", "motion": "stretches Rh–O antisymmetrically"}, {"frequency_cm-1": 565, "symmetry": "A1g", "relative_intensity": null, "raman_active": true, "kinetic_energy": "O 100%", "motion": "stretches Rh–O symmetrically"}]}, "structure": {"cell": {"a": 9.801, "c": 11.447}, "sites": [["Sr", "18e", 0.3695, 0, 0.25], ["Eu", "6a", 0, 0, 0.25], ["Rh", "6b", 0, 0, 0], ["O", "36f", 0.0247, 0.1819, 0.392]], "relaxed_in": "r²SCAN", "starting_structure": "a calculated one from the Materials Project"}, "ground_state": {"method": "r²SCAN", "program": "dft", "energy_above_hull_meV_per_atom": 0, "magnetic_order": "antiferromagnetic"}, "notes_on_the_results": {"notes": ["For one entry of the Born tensor of the site Rh, r²SCAN gives −0.81 e and HSE06 gives 1.31 e. So large a difference is rare in our runs, and either calculation's Born charges may be far off, as may any figure that rests on them.", "The second strongest line, at 220 cm⁻¹, is 90% as strong as the strongest, so a small error could make them change places.", "The Born charges, as means over directions and each element's atoms, are 2.64 for Sr, 4.02 for Eu, 0.73 for Rh and −2.11 for O. A line's dipole needn't follow from the mean Born charges, since their principal values run from 2.15 to 7.76 for Eu, from −0.81 to 1.50 for Rh and from −2.82 to −1.49 for O.", "The remaining notes are on the crystal's structure and ground state.", "Its Eu has a moment of about 6 μB, which marks it as trivalent, or nearly so. The real trivalent ion has no moment in its ground state, since its orbital moment, which is left out here, cancels its spin. r²SCAN also puts its one empty majority-spin 4f level at or just above the Fermi level, which closes any real gap or makes it far too narrow."]}, "run_times": {"this_property": ["r²SCAN finite-difference Γ-point phonons with their ground state (22 atoms, 128 k-points, spin-polarised): 26 min on 16 vCPUs (Intel Xeon).", "r²SCAN single point with Berry-phase polarisation, 13 runs (22 atoms, 6×6×6 k-mesh, spin-polarised): 50 s to 4.4 min each on 16 vCPUs, summing to 32 min.", "HSE06 single point (22 atoms, 32 k-points, spin-polarised): 2.2 min on 16 vCPUs (Intel Xeon).", "HSE06 DFPT permittivity and Born charges with their ground state (22 atoms, 32 k-points, further k-points of its own for the field's response, spin-polarised): 15 min on 32 vCPUs (Intel Xeon).", "Together these used 24 vCPU-hours."]}}